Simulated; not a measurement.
{"formula": "NbS4I", "space_group": "C2/c", "property": "relaxed structure and formation energy", "method": {"name": "r²SCAN+rVV10", "program": "dft", "known_error": "On crystals of molecules or chains in our tests, it missed measured formation enthalpies by 0.07 eV per atom and volumes by 3% on average. Its competing phases and elements may have used any of our builds. Put on one zero, their energies agreed within 0.13 meV per atom in nine of ten, but about one magnetic run in fifty ended in another state."}, "notes": ["A learned potential took the relaxation's first steps, and DFT finished it. No distortion of lower symmetry was looked for, except any that an order of spins or orbitals brings, so the crystal may be unstable against one.", "The values with spin–orbit coupling rest on a further run, with no atom moved. All the others leave it out.", "The hull is built from a list of measured and predicted phases of these elements, in the same method. Most of those were relaxed by a learned potential and then loosely by DFT, which in a few left the potential's cell as it was.", "In our tests the cohesive energies of 22 transition metals missed by 0.4 eV per atom on average, and a compound carries its elements' errors in proportion.", "A label such as S1 counts that element's sites, in the structure's order.", "The formation energy is relative to bcc Nb, orthorhombic S₈ and solid I₂.", "Our list of phases has no other structure of this formula, so none was compared."], "caution": "Some of these results are doubtful; see the notes after them.", "values": {"formation_energy_eV_per_atom": -0.642, "energy_above_hull_meV_per_atom": 16, "cohesive_energy_eV_per_atom": 4.06, "band_gap_eV": 0.0, "states_at_fermi_level_per_eV_per_atom": 0.07, "unenhanced_sommerfeld_coefficient_mJ_per_K2_per_mol_of_atoms": 0.17, "density_g_per_cm3": 3.73, "volume_Å3_per_atom": 25.82, "magnetic_order": "none", "formation_energy_with_spin_orbit_eV_per_atom": -0.642, "band_gap_with_spin_orbit_eV": 0.0, "states_at_fermi_level_with_spin_orbit_per_eV_per_atom": 0.07, "dimensions_of_bonding": 1, "is_polar": false, "nearest_neighbours_Å": {"S–S": 2.08, "Nb–S": 2.5, "I–I": 3.13}, "neighbours": {"Nb": "8 S (4 at 2.50 and 4 at 2.54 Å) and 2 Nb at 3.12 Å", "S1": "1 S at 2.08 Å and 2 Nb at 2.50 Å", "S2": "1 S at 2.08 Å and 2 Nb at 2.54 Å", "I": "2 I at 3.13 Å (169° apart)"}, "lowest_mixture_of_other_formulas": [{"formula": "Nb3S12I", "space_group": "P4/mnc", "share_of_atoms": 0.889, "formation_energy_eV_per_atom": -0.74, "structure_is_by_analogy": true}, {"formula": "I2", "share_of_atoms": 0.111}], "energy_above_that_mixture_meV_per_atom": 16}, "structure": {"cell": {"a": 9.622, "b": 10.948, "c": 6.24, "beta": 109.51}, "sites": [["Nb", "4e", 0, 0.0004, 0.25], ["S", "8f", 0.0412, 0.1753, 0.5221], ["S", "8f", 0.1753, 0.1118, 0.0904], ["I", "4e", 0, 0.4863, 0.25]], "relaxed_in": "r²SCAN+rVV10", "before_relaxation": {"source": "a calculated one from the Open Quantum Materials Database", "space_group": "C2/c", "cell": {"a": 9.861, "b": 11.821, "c": 6.252, "beta": 108.7}, "sites": [["Nb", "4e", 0, 0.0002, 0.25], ["S", "8f", 0.0358, 0.1646, 0.5184], ["S", "8f", 0.1733, 0.102, 0.0876], ["I", "4e", 0, 0.4863, 0.25]]}}, "notes_on_the_results": {"notes": ["The states at the Fermi level are averaged over about 0.1 eV. Its bands overlap so little that this average may be what gives it most of them, so they and the Sommerfeld coefficient are only rough.", "Through its 8 S, Nb shares faces with 2 Nb. That count leaves out I.", "The strongest bonds, judged by their lengths, form chains, and the shortest contact between those is S–I at 3.25 Å.", "No lower state came from starting with parallel spins.", "It has no gap, as the valence and conduction bands overlap, by at least 0.13 eV.", "With spin–orbit coupling it has no gap, as the valence and conduction bands overlap by at least 0.03 eV. Without it there is none, as they overlap by at least 0.13 eV. The two overlaps come from different k-points, so a change in them needn't all be the coupling's.", "Its bands, in r²SCAN+rVV10, touch or overlap only slightly, and that functional can close a real gap."]}, "run_times": {"relaxation_and_ground_state": ["The learned potential PET-MAD, first guess at the structure, which DFT may not use (12 atoms): 13 s on 4 vCPUs (AMD EPYC).", "r²SCAN+rVV10 single point, 2 runs (12 atoms): 6 s (36 k-points, spin-polarised) and 6 s (96 k-points, light settings) on 4 vCPUs (AMD EPYC).", "r²SCAN+rVV10 single point, 3 runs (12 atoms): from 6 s (96 k-points, spin-polarised, light settings) to 30 s (144 k-points) on 16 vCPUs (Intel Xeon), summing to 48 s.", "r²SCAN+rVV10 relaxation, 2 runs (12 atoms): 12 s (60 k-points, 8 steps) and 20 s (288 k-points, 7 steps) on 16 vCPUs (Intel Xeon).", "r²SCAN+rVV10 single point with band energies, 3 runs (12 atoms, 80 k-points): from 8 s (bands at 142 k-points) to 10 s (bands at 70 k-points) on 16 vCPUs (Intel Xeon), summing to 27 s.", "r²SCAN+rVV10 single point with density of states (12 atoms, 75 k-points, 600-point k-mesh for the density of states): 20 s on 16 vCPUs (Intel Xeon).", "r²SCAN+rVV10+SOC single point with density of states (12 atoms, 75 k-points, 600-point k-mesh for the density of states): 5.9 min on 16 vCPUs (Intel Xeon).", "r²SCAN+rVV10+SOC single point with band energies (12 atoms, 75 k-points, bands at 14 k-points): 49 s on 16 vCPUs (Intel Xeon).", "Together these used 2.4 vCPU-hours."]}}